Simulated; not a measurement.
{"material": "amorphous Hf₇₆Si₁₇Al₇ oxide", "nominal_atomic_percent": {"Al": 2.36, "Hf": 25.63, "O": 66.27, "Si": 5.73}, "how_its_cells_were_made": "The learned potential PET-MAD-S 1.6 cooled 6 melts of about 101 atoms (starting temperature 4200 to 4400 K) at 92 to 97 K/ps, with its pressure corrected to DFT's, to 45% of their starting temperature, and then to 300 K in a few ps. VASP, in r²SCAN+rVV10 without spin, then relaxed each glass's atoms and volume at 0 K. Springs kept the hot anions from pairing. So fast a quench leaves more disorder than a real glass has, and the composition may really crystallise or unmix.", "cell": "Number 2 of 6. One cell's values scatter about the glass's.", "atoms_in_the_cell": {"Al": 2, "Hf": 26, "O": 67, "Si": 6}, "structure": {"method": "A learned potential's quench, last relaxed in r²SCAN+rVV10 by our DFT code.", "cubic_cell_side_angstrom": 10.69, "positions_angstrom": {"Al": [[9.89, 0.65, 7.4], [7.51, 5.16, 2.51]], "Hf": [[1.81, 3.88, 5.06], [4.54, 2.49, 6.52], [2.54, 10.51, 5.86], [2.13, 3.81, 1.31], [7.7, 9.48, 9.09], [8.01, 7.78, 4.09], [7.68, 2.85, 0.39], [6.35, 10.61, 5.22], [10.21, 8.61, 6.23], [4.16, 9.03, 10.68], [6.97, 0.05, 2.02], [4.82, 2.38, 2.76], [2.07, 7.91, 8.36], [10.44, 1.26, 0.13], [3.31, 5.12, 9.18], [9.62, 9.04, 1.01], [1.96, 2.2, 8.27], [0.08, 6.53, 3.43], [4.75, 8.03, 2.93], [1.67, 7.14, 0.51], [6.92, 5.4, 7.95], [3.1, 6.99, 5.62], [1.81, 9.54, 2.85], [9.76, 0.03, 3.98], [9.81, 3.73, 8.15], [5.48, 4.84, 4.76]], "O": [[3.2, 8.76, 4.28], [5.5, 5.51, 9.52], [5.44, 9.38, 1.53], [10.68, 0.08, 5.95], [7.08, 5.94, 4.14], [3.61, 7.19, 9.92], [0.02, 4.42, 3.79], [5.89, 4.26, 6.67], [1.96, 8.94, 10.08], [0.21, 8.84, 4.19], [8.71, 2.0, 7.28], [5.14, 2.81, 4.7], [10.06, 2.0, 3.97], [8.56, 4.79, 7.07], [6.5, 9.51, 7.04], [5.92, 6.93, 7.04], [9.54, 6.98, 5.15], [9.22, 9.76, 7.74], [9.63, 5.27, 9.37], [0.55, 8.01, 2.01], [5.61, 6.73, 1.55], [7.75, 0.68, 3.91], [4.47, 6.51, 4.23], [1.94, 3.74, 9.94], [4.44, 0.41, 5.8], [2.95, 10.46, 1.44], [6.18, 8.79, 4.22], [8.61, 3.71, 2.29], [0.04, 1.64, 8.57], [0.06, 10.56, 1.98], [10.21, 7.48, 10.54], [6.16, 1.83, 1.27], [2.97, 6.24, 7.49], [5.38, 0.55, 3.35], [0.35, 2.81, 1.66], [7.37, 0.8, 9.26], [8.6, 1.18, 1.22], [9.86, 10.21, 10.12], [8.88, 6.53, 2.55], [3.52, 4.65, 5.62], [8.52, 9.29, 2.74], [3.95, 4.87, 0.63], [8.51, 9.4, 5.28], [1.54, 6.1, 4.81], [1.62, 8.56, 6.4], [1.75, 1.26, 10.32], [3.13, 8.01, 1.72], [2.29, 0.32, 7.78], [1.51, 6.17, 9.48], [5.9, 4.15, 2.85], [6.28, 1.52, 6.94], [6.97, 4.82, 0.74], [3.57, 2.26, 1.11], [1.34, 5.59, 1.81], [8.16, 7.34, 8.77], [9.42, 2.87, 10.13], [5.69, 8.69, 9.21], [2.8, 3.4, 3.27], [4.2, 0.25, 10.0], [10.67, 7.47, 7.95], [2.53, 2.17, 6.06], [0.84, 3.74, 7.1], [3.89, 8.6, 7.16], [3.77, 3.28, 8.24], [7.09, 3.31, 8.97], [7.69, 9.33, 0.38], [1.79, 0.36, 4.08]], "Si": [[7.3, 1.93, 8.11], [5.47, 5.53, 0.48], [5.45, 8.39, 7.59], [10.04, 3.2, 2.93], [9.69, 6.84, 9.13], [3.15, 0.9, 0.33]]}}, "density": {"method": "The volume that VASP's r²SCAN+rVV10 gave after the learned potential's quench.", "known_error": "It was 4% from the measured density (root mean square) in 45 oxide glasses and dense films.", "g_per_cm3": 8.07}, "thermal_conductivity": {"method": "Calculated by the harmonic theory of Allen and Feldman, in r²SCAN+rVV10 without spin, by our plane-wave PAW DFT code. That relaxed the cell's atoms again at its volume, to 0.003 eV/Å, and found its force constants by perturbation theory, at 500 eV and Γ. They were interpolated to 4×4×4 wavevectors, with the long-ranged forces of the Born charges. A mode's diffusivity sums its couplings to the others by the heat flux, and we gave that sum's delta function a Gaussian's standard deviation of 1.2 meV, which is four spacings of the lower half of the modes. The modes have Bose–Einstein statistics, and the structure is frozen at every temperature. Anharmonicity, the long free paths of sound waves, any electrons' heat and a film's interfaces are left out.", "known_error": "It usually reads low, and it failed its check on films. For about 55 bulk oxide glasses at room temperature, it gave a median 0.8 of the measured value, and 0.65 to 1.1 for eight in ten. About a quarter of those were measured as diffusivities, which we multiplied by our own heat capacities. For 19 oxide and nitride films the median was 0.8 too, but that range was 0.5 to 1.6, and it predicted the changes between one laboratory's films no better than assuming none. In–Zn and In–Ga–Zn oxides read 0.45 to 0.75, and no oxide of Hf or Zr could be checked. Other temperatures are nearly unchecked, and the cold values can be much lower still, as Si₃N₄'s was at 100 K.", "at_300_k_w_per_m_k": 0.781, "along_x_y_and_z_at_300_k_w_per_m_k": [0.77, 0.774, 0.8], "by_temperature_w_per_m_k": {"100 K": 0.372, "150 K": 0.52, "200 K": 0.634, "250 K": 0.719, "300 K": 0.781, "400 K": 0.86, "500 K": 0.905, "600 K": 0.933}}, "dielectric_response": {"method": "Perturbation theory in r²SCAN+rVV10 by our DFT code, on a shifted 2×2×2 mesh, with the ions' part from the harmonic modes at Γ. One soft mode can dominate that part in a cell.", "known_error": "These weren't themselves checked against measurements. In 356 oxide cells both constants were a median 2% above those of a method in VASP, whose static constant erred by about 25% against measured oxides. That one was 1.6 to 1.8 times too high for five of nine films with much La or Zr, and only 0.4 to 0.6 of the four highest measured constants, those of Nb₂O₅, SrTa₂O₆, LaLuO₃ and a bismuth borate.", "electronic_dielectric_constant": 3.97, "static_dielectric_constant": 17.4, "mean_born_charges_e": {"Al": 3.0, "Hf": 4.88, "O": -2.3, "Si": 3.53}}, "run_times": ["r²SCAN+rVV10 relaxation, perturbation theory with a field and Allen–Feldman sums in our DFT code (101 atoms): 798 s on 16 vCPUs (AMD EPYC)."]}